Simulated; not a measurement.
{"formula": "CaRhF6", "space_group": "R-3", "property": "quasiparticle band gap", "method": {"name": "G₀W₀ from r²SCAN, without phonons or spin–orbit coupling", "program": "VASP 6.6.1", "known_error": "We have no test on such magnets, and in our tests on 16 magnetic insulators of 3d metals, G₀W₀ from r²SCAN missed the measured gap, mostly an optical one, by 0.35 eV on average and by 1.1 at worst, and was usually too narrow. Our tests of G₀W₀ on magnets broadened the response by 0.4 eV, and not by 0.1 as here, and didn't use VASP's spectral method."}, "notes": ["The least direct gap is taken within one spin.", "VASP gives the quasiparticle levels, in the ground state's magnetic order, and our own scripts extrapolate them in k-points and basis and interpolate them between k-points.", "Coordinates of k are in the reciprocal axes of the conventional cell.", "The remaining notes are on the crystal's structure and ground state.", "r²SCAN can choose the wrong magnetic order, or give one to a crystal that really has none."], "caution": "Some of these results are doubtful; see the notes after them.", "values": {"band_gap_eV": 2.36, "gap_type": "indirect", "valence_top_at": "near k = (0.3, −0.1, 1)", "conduction_bottom_at": "Γ", "least_direct_gap_eV": 2.46, "least_direct_gap_at": "zone-boundary point k = (0.5, 0, 0.5)", "numerical_error_eV": 0.07, "band_gap_with_spin_orbit_eV": null, "band_gap_in_r²SCAN_eV": 0.37, "distance_between_the_two_spins'_valence_tops_eV": 0.33, "distance_between_the_two_spins'_conduction_bottoms_eV": 2.55, "quasiparticle_weight_at_valence_top": 0.59, "quasiparticle_weight_at_conduction_bottom": 0.57}, "structure": {"cell": {"a": 5.248, "c": 14.638}, "sites": [["Ca", "3a", 0, 0, 0], ["Rh", "3b", 0, 0, 0.5], ["F", "18f", -0.0038, 0.2933, 0.4232]], "relaxed_in": "r²SCAN", "starting_structure": "a calculated one from the Materials Project"}, "ground_state": {"method": "r²SCAN", "program": "our DFT code", "energy_above_hull_meV_per_atom": 0, "band_gap_eV": 0.37, "magnetic_order": "ferromagnetic", "kind_of_order_is_decided_in_this_method": false}, "notes_on_the_results": {"notes": ["Both edges belong to the minority spin.", "The valence top of the minority spin lies 0.33 eV above the other spin's, and the conduction bottom of the minority spin lies 2.55 eV below the other spin's. The two bottoms lie 2.32 eV apart in r²SCAN.", "By their charge within the atoms' spheres, at the nearest k-points that were calculated, the states at the top are 62% Rh d and 30% F p, and those at the bottom 70% Rh d and 19% F p. Those at the other spin's bottom are 60% Rh d and 27% F p. In these runs r²SCAN's own gap is 0.37 eV. The electrons' permittivity ε∞, in the RPA on r²SCAN's orbitals, is 2.9 on the finest mesh, and 2.4 on the one before. The quasiparticles' weights Z are 0.59 at the top and 0.57 at the bottom.", "Convergence: meshes of 8 and 16 k-points, with the screening and the empty bands cut off at 100 eV, put the two edge states 2.25 eV apart. Extrapolating the mesh changes that by −0.02 eV, and extrapolating the basis by +0.12 eV. These steps are numerical, and only their sum is G₀W₀'s gap. The basis's effect was found on a coarse mesh, with cutoffs of up to 400 eV, and carried to these states by a fit on their orbitals. The gap's numerical error is about ±0.07 eV, mostly from the k-mesh. The error of the conduction bottoms' distance is about ±0.07 eV.", "With spin–orbit coupling and the spins along c, the gap is 2.32 eV and the two spins' conduction bottoms lie 2.56 eV apart. The shifts are those of like states in self-consistent r²SCAN+U, at the edges' k-points and others near them in energy. That run has a U of 4 eV, starts from the collinear filling of the d orbitals, and tries no other. These values with the coupling are unsure, since on Rh the coupling may be strong enough to reorder a shell or to bring another level to the gap, which such shifts would miss.", "With a weight Z as low as 0.57 the one-step correction is unreliable, which the numerical error doesn't cover. Spin–orbit coupling on Rh could move the gap by tenths of an eV or more, either way.", "The main G₀W₀ runs broaden the response by 0.1 eV, on 512 frequencies, and find the self-energy by VASP's spectral method, with their GW step on an unpatched build. Those for the basis's effect, of which only the differences are used, broaden it by 0.4 eV, on 128, with the same method and build. The numerical error has no term for either broadening, which can leave the gap too wide where the starting gap is narrow. Here that effect may be about as large as the error.", "The remaining notes are on the crystal's structure and ground state.", "Learned potentials relaxed some other structures of this formula and put them higher, and DFT didn't calculate them, so one may still be lower.", "The magnetic order is undecided, since the lowest states are too close to rank with confidence.", "The gap depends on the order: in r²SCAN and on the same k-points, another state, with opposed spins and no net moment, has a gap that is 0.12 eV wider.", "The ground state leaves out spin–orbit coupling, which is strong on Rh, and can change or remove the moments, and with them the order and any gap."]}, "run_times": {"this_property": ["Our DFT code, r²SCAN single point with band energies (8 atoms, 400 k-points, bands at 2 k-points, spin-polarised): 13 s on 4 vCPUs (AMD EPYC)."]}}